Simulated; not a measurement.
{"formula": "MgZn2Te3", "space_group": "Cc", "property": "self-trapping of a carrier as a small polaron", "of": {"carrier": "electron"}, "method": {"name": "r²SCAN+rVV10 supercell at one k-point, searched from several distortions in PBEsol, with the carrier's self-interaction avoided by taking its energy from an orbital of the distorted, neutral cell and its forces from a run with a twentieth of it", "program": "VASP 6.6.1, with our DFT code for the permittivities", "known_error": "In 34 cases in oxides and halides, of which only three were free holes, it agreed with measurement on whether a carrier traps itself."}, "notes": ["A starting distortion around a single atom was calculated for Zn, and for no other element.", "Only a few of the crystal's bonds and sites were distorted, so a trap elsewhere isn't ruled out.", "The values leave out spin–orbit coupling.", "The remaining notes are on the crystal's structure and ground state.", "The gap in r²SCAN+rVV10 is typically 20 to 30% too narrow, by our tests.", "With spin–orbit coupling a gap in r²SCAN+rVV10 is usually too narrow, so it needn't be nearer the real one than the gap without."], "values": {"trapping_energy_eV": 0.0}, "structure": {"cell": {"a": 7.594, "b": 13.187, "c": 7.57, "beta": 109.24}, "sites": [["Mg", "4a", 0, 0.0854, 0], ["Zn", "4a", 0.0005, 0.2537, 0.4993], ["Zn", "4a", 0.0011, 0.417, -0.0005], ["Te", "4a", 0.3681, 0.4094, 0.1139], ["Te", "4a", 0.3702, 0.2424, 0.6284], ["Te", "4a", 0.3875, 0.082, 0.1295]], "relaxed_in": "r²SCAN+rVV10", "starting_structure": "a calculated one from the Alexandria database"}, "ground_state": {"method": "r²SCAN+rVV10", "program": "our DFT code", "energy_above_hull_meV_per_atom": 15, "magnetic_order": "none"}, "notes_on_the_results": {"notes": ["The supercell has 48 atoms, and its images lie 11.6 Å apart. In that cell, at one mean-value k-point, away from Γ, VASP relaxed two starting distortions with PBEsol, in which none bound the electron, and then the likeliest of them with r²SCAN+rVV10. In r²SCAN+rVV10, at that k-point, the undistorted cell's lowest empty orbital is 51% on Zn and 48% on Te, counting only what lies within spheres about the atoms, which would miss much of it if it is s-like.", "No self-trapped electron was found. From the likeliest starting structure it spread too far to count as localised in both functionals, even when the forces that it exerts on the atoms were artificially increased. So the trapping energy is given as 0. A large polaron, wider than the cell, isn't ruled out."]}, "run_times": {"this_property": ["Our DFT code, r²SCAN single point, 2 runs (12 atoms): 14 s (3×3×3 k-mesh) and 23 s (5×5×5 k-mesh) on 4 vCPUs.", "Our DFT code, r²SCAN single point with band energies, 2 runs (12 atoms, 3×3×3 k-mesh): 13 s (bands at 5 k-points) and 28 s (bands at 68 k-points) on 4 vCPUs.", "Our DFT code, r²SCAN DFPT Γ-point phonons, permittivity and Born charges with their ground state (12 atoms, 36 k-points, 6×6×6 k-mesh for the density and further k-points of its own for the field's response): 9 s on one H100 GPU.", "pydefect, finite-size charge corrections: 2 s on 4 vCPUs (AMD EPYC)."]}}